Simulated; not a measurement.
{"fragment": "CNH", "formula": "CHN", "face": "Ru(10-11)", "about": "Part of a network of reactions for the thermal atomic layer deposition of Ru on itself. The slab was cut from the crystal at rev-vdW-DF2's lattice (a = 2.711, c = 4.276 Å), and is 6.5 Å thick, with its lowest 50% of atoms held. In rev-vdW-DF2 its surface energy is 10% above that of the lowest face that was tried, (0001). In rev-vdW-DF2's tests of this slab with Cl, CO and an adatom, a finer k-mesh than the energies' moved an energy of adsorption by up to 0.02 eV (1.0%), a wider cell (where the site was the same) by 0.008 eV (0.4%), and more held layers by 0.09 eV (4.8%), where the percentages are of those energies' mean size.", "method": "Plane-wave PAW DFT. rev-vdW-DF2 made the structures and vibrations, from starts that learned potentials proposed, and r²SCAN+rVV10, optB88-vdW and RPBE are single points on those structures. optB88-vdW is close kin to rev-vdW-DF2, so their agreement shows little, and RPBE has no dispersion, so it binds large fragments too weakly. A star marks what is adsorbed. Each fragment is alone in its cell on a clean face, where a film that grows is crowded and rough. Energies are electronic, with no zero-point energy unless they say so. The slab is Ru56, with its lowest 28 atoms held, in a cell of 0.93 nm² by 22.5 Å, with a dipole correction. Its k-mesh is 2×2 shifted for structures and 3×3 for energies, which are extrapolated from a Gaussian smearing of 0.2 eV. Each energy had a search for lower electronic states. rev-vdW-DF2's also tested for a magnet, and the other methods have spin only where it found one. Free molecules and solids were relaxed in rev-vdW-DF2 too, in cells and meshes of their own, and each method has one cutoff for them and the slab. Atoms count as bonded within 1.22 times the sum of their covalent radii plus 0.1 Å, and hollows of different stacking aren't told apart. Wavenumbers are with the slab held still, so by the reduced mass the stretch of a bond to one of its atoms is too low, by up to about half where that atom is much the lighter.", "search": "The learned potential PET-MAD relaxed 40 starts, which were made by docking it at random sites. It then tried 16 changes to the lowest. Another learned potential relaxed 96 more starts. DFT relaxed 5 of the proposed structures.", "known_errors": ["Against 9 binding energies of H, O and small molecules on Ru, Rh and Ir, derived from measurements, the mean absolute error was 0.33 eV (29% of the mean size) in rev-vdW-DF2, 0.49 (43%) in r²SCAN+rVV10, 0.33 (29%) in optB88-vdW and 0.29 (25%) in RPBE. In rev-vdW-DF2, all of them were too strong. RPBE's error is mostly that of NH₃ and two alkanes, which it binds too weakly or not at all. In rev-vdW-DF2, 7 differences between them of over 0.2 eV (0.61 on average) were 25% off, and 100% had the right sign. So rev-vdW-DF2 missed our pass mark (0.2 eV and 25%, with differences under 50% off and 85% right in sign). Trends between faces are barely tested. No measured case had a halogen, a precursor or a large ligand, or was on Mo or a compound.", "A random 75 early fragments were searched again, about three times as hard and from another seed. In rev-vdW-DF2 that found a state over 0.1 eV lower (3% of a mean formation energy) in 6 of them, by at most 0.8 eV. The larger ones among them had had about 50 to 65 starts on PET-MAD, where later ones have 112."], "formation_energy_eV": {"reaction": "CH4(g) + NH3(g) → CNH* + 3 H2(g)", "rev-vdW-DF2": 0.71, "r²SCAN+rVV10": 0.81, "optB88-vdW": 0.8, "RPBE": 1.54, "range": "0.83 eV, 86% of their mean size (0.10 eV without RPBE)", "signs": "agree"}, "in_rev-vdW-DF2": {"bonded": "C to 4 Ru; N to 2 Ru", "bonds_to_the_slab_Å": {"C1–Ru(s)": [2.03, 2.03, 2.3, 2.31], "N2–Ru(s)": [2.1, 2.12]}, "own_bonds_Å": {"C1–N2": 1.35, "N2–H3": 1.02}, "bader_charge_e": -0.71, "bader_charges_e": {"C1": -0.0, "N2": -1.14, "H3": 0.43}, "work_function_eV": {"clean": 5.2, "with_it": 4.73}, "d_band_centre_of_the_bonded_atoms_when_clean_eV": -1.38, "largest_move_of_a_slab_atom_Å": 0.12, "wavenumbers_cm-1": "215 331 366 394 420 514 952 1227 3400", "poses_and_their_eV_above_it_on_the_structures_mesh": [["C to 4 Ru; N to 2 Ru", 0.0], ["C to 4 Ru; N to 2 Ru", 0.15], ["C to 4 Ru; N to 2 Ru", 0.21]], "structure_Å": "C1 0.00 0.00 0.89; N2 0.07 -1.21 1.50; H3 0.20 -1.37 2.50; Ru(s) 1.25 1.15 -0.22; Ru(s) 1.23 -1.59 -0.23; Ru(s) -1.42 1.20 0.07; Ru(s) -1.45 -1.62 0.11"}, "run_times": ["a search for a fragment's poses with the learned potential PET-MAD (59 atoms): 239 s on 16 vCPUs (Intel Xeon).", "relaxations with a learned potential, and not DFT (59 atoms): 10 s on one shared H100.", "rev-vdW-DF2 relaxation of a slab, 6 runs (56 to 59 atoms): 27 to 122 s each on 16 vCPUs (AMD EPYC, Intel Xeon).", "rev-vdW-DF2 single point on a slab, with a search for lower electronic states, 3 runs (56 to 59 atoms): 19 to 387 s each on 16 vCPUs (AMD EPYC, Intel Xeon).", "r²SCAN+rVV10 single point on a slab, with a search for lower electronic states, 2 runs (56 to 59 atoms): 134 to 386 s each on 16 vCPUs (AMD EPYC, Intel Xeon).", "optB88-vdW single point on a slab, with a search for lower electronic states, 2 runs (56 to 59 atoms): 27 to 45 s each on 16 vCPUs (AMD EPYC).", "RPBE single point on a slab, with a search for lower electronic states, 2 runs (56 to 59 atoms): 50 to 65 s each on 16 vCPUs (Intel Xeon).", "rev-vdW-DF2 force constants of an adsorbate by finite differences in the DFT code (59 atoms): 435 s on 16 vCPUs (Intel Xeon)."]}